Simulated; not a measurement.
{"formula": "SrCrTi(PO4)3", "space_group": "R3c", "property": "electric field gradients and quadrupole couplings", "method": {"name": "r²SCAN+U (U = 1 eV on Cr and 1.4 eV on Ti)", "program": "dft", "known_error": "In our tests on 74 crystals, none a known magnet or with a U, 83 quadrupole couplings lay typically 10% from the measured ones, but small ones can be far off, and in four salts with nearly degenerate d orbitals Fe's Mössbauer splittings were mostly 1.6 to 3 times too large."}, "notes": ["The gradients are for atoms at rest. Vzz is the tensor's principal value of largest size. A coupling is the size of eQVzz/h, for the isotope's tabulated quadrupole moment Q (Stone, IAEA, INDC(NDS)-0833, 2021). A site's number counts its element's sites in the structure's order.", "The gradients are those of the magnetic state, whose order, uneven filling of the orbitals or slight distortion can give a site a gradient or an asymmetry that the structure's symmetry forbids. Where it makes a site's atoms differ, the largest is given. An NQR line leaves out the hyperfine field of that order, which would split it.", "The remaining notes are on the crystal's structure and ground state.", "In our tests on oxides, the gap in r²SCAN with a U missed measured ones by 0.5 eV on average, and was about as often too wide as too narrow.", "r²SCAN+U can choose the wrong magnetic order, or give one to a crystal that really has none."], "structure": {"cell": {"a": 8.474, "c": 22.562}, "sites": [["Sr", "6a", 0, 0, 0.0002], ["Cr", "6a", 0, 0, 0.1467], ["Ti", "6a", 0, 0, 0.3496], ["P", "18b", 0.0012, 0.2869, 0.2477], ["O", "18b", 0.0343, 0.1936, 0.9076], ["O", "18b", 0.0394, 0.2102, 0.1925], ["O", "18b", 0.1632, 0.464, 0.9707], ["O", "18b", 0.164, 0.4778, 0.2561]], "relaxed_in": "r²SCAN+U (U = 1 eV on Cr and 1.4 eV on Ti)", "starting_structure": "a guess, made by putting other elements into a known structure and scaling its cell"}, "values": {"sites": {"Sr": {"Vzz_1e21_V_per_m2": -14.2, "asymmetry": 0.0, "isotope": "87Sr", "quadrupole_coupling_size_MHz": 105, "highest_NQR_line_MHz": 17.4}, "Cr": {"Vzz_1e21_V_per_m2": 0.27, "asymmetry": 0.0, "isotope": "53Cr", "quadrupole_coupling_size_MHz": 0.984, "highest_NQR_line_MHz": 0.492}, "Ti": {"Vzz_1e21_V_per_m2": -0.41, "asymmetry": 0.0, "Vzz_axis": "along c", "isotope": "49Ti", "quadrupole_coupling_size_MHz": 2.42, "highest_NQR_line_MHz": 0.52}, "P": {"Vzz_1e21_V_per_m2": -1.59, "asymmetry": 0.8}, "O1": {"Vzz_1e21_V_per_m2": 9.52, "asymmetry": 0.31, "isotope": "17O", "quadrupole_coupling_size_MHz": 5.89, "highest_NQR_line_MHz": 1.74}, "O2": {"Vzz_1e21_V_per_m2": 10.0, "asymmetry": 0.29, "isotope": "17O", "quadrupole_coupling_size_MHz": 6.2, "highest_NQR_line_MHz": 1.83}, "O3": {"Vzz_1e21_V_per_m2": 9.45, "asymmetry": 0.14, "isotope": "17O", "quadrupole_coupling_size_MHz": 5.85, "highest_NQR_line_MHz": 1.75}, "O4": {"Vzz_1e21_V_per_m2": 9.99, "asymmetry": 0.4, "isotope": "17O", "quadrupole_coupling_size_MHz": 6.19, "highest_NQR_line_MHz": 1.8}}}, "ground_state": {"method": "r²SCAN+U", "program": "dft", "energy_above_hull_meV_per_atom": 2, "magnetic_order": "antiferromagnetic"}, "run_times": {"this_property": ["r²SCAN+U single point with electric field gradients (36 atoms, 108 k-points, spin-polarised): 80 s on 16 vCPUs (Intel Xeon)."]}}